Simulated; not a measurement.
{"formula": "La4RhCu", "space_group": "P2_1/m", "property": "plasma frequency and Fermi velocity", "method": {"name": "r²SCAN", "program": "The DFT code and BoltzTraP2 26.3.1", "known_error": "In our tests on 28 metals, its plasma frequencies missed the measured ones by 13% in the median and were mostly too high, most of all in the magnets Fe and FeSn, at 1.7 and 2.6 times the measured."}, "notes": ["BoltzTraP2 interpolated the bands from 3287 irreducible k-points. The sums over the Fermi surface are at 300 K, without spin–orbit coupling. The plasma frequency is Drude's, unscreened. All electrons are taken to have one mean free path λ, which isn't calculated. Correlations that make electrons heavier are left out.", "These are the figures of the magnetic order that is given, and can change much with that order."], "caution": "The crystal's structure or ground state is in some doubt; see the notes after the results.", "values": {"plasma_frequency_eV": 2.05, "rms_fermi_velocity_1e5_m_per_s": 2.29, "resistivity_times_mean_free_path_1e-16_ohm_m2": 29.4, "lowest_plasma_frequency_eV": 1.77, "highest_plasma_frequency_eV": 2.51, "resistivity_times_mean_free_path_along_best_axis_1e-16_ohm_m2": 20.1, "resistivity_times_mean_free_path_along_worst_axis_1e-16_ohm_m2": 39.0}, "structure": {"cell": {"a": 6.54, "b": 7.259, "c": 7.934, "beta": 108.03}, "sites": [["La", "2e", 0.058, 0.25, 0.3811], ["La", "2e", 0.0563, 0.25, 0.8963], ["La", "4f", 0.4909, 0.0021, 0.7553], ["Rh", "2e", 0.727, 0.25, 0.0551], ["Cu", "2e", 0.7073, 0.25, 0.5542]], "relaxed_in": "r²SCAN", "starting_structure": "a calculated one from the Alexandria database"}, "ground_state": {"method": "r²SCAN", "program": "dft", "energy_above_hull_meV_per_atom": 43, "magnetic_order": "antiferromagnetic"}, "notes_on_the_results": {"notes": ["The plasma frequency is 2.51 eV at 12° from the normal to the ab plane, 1.78 along b and 1.77 at 12° from a, with a root mean square of 2.05. On their own k-mesh, these sums have 0.92 states per eV and atom at the Fermi level.", "The resistivity times λ is 20.1 × 10⁻¹⁶ Ω m² at 10° from the normal to the ab plane, 37.5 at 10° from a and 39.0 along b, with a harmonic mean of 29.4.", "The remaining notes are on the crystal's structure and ground state.", "Only some starts reach its moments, and DFT often gives such a metal moments that the real one lacks, so this one's may not be real."]}, "run_times": {"this_property": ["r²SCAN single point with band energies, 16 runs (12 atoms, 280 k-points, spin-polarised): from 3.4 min (bands at 66 k-points) to 5.3 min (bands at 548 k-points) on 16 vCPUs (AMD EPYC), summing to 70 min.", "BoltzTraP2, band interpolation and Boltzmann transport, 4 runs (12 atoms, 18 bands): from 4 s (66 irreducible k-points) to 9 s (1,195 irreducible k-points) on 4 vCPUs (AMD EPYC), summing to 22 s.", "BoltzTraP2, band interpolation and Boltzmann transport (12 atoms, 18 bands, 3,287 irreducible k-points): 42 s on 32 vCPUs (AMD EPYC).", "Together these used 19 vCPU-hours."]}}